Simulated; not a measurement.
{"formula": "DyCr4Al8", "space_group": "I4/mmm", "property": "phonon spectrum", "method": {"name": "harmonic phonons by finite displacements in r²SCAN", "program": "Our DFT code for the forces and phonopy 4.13 for the interpolation, with our own scripts for the force constants and sums", "known_error": "In our tests on crystals that r²SCAN makes magnetic metals, the highest optical frequency at Γ, without any longitudinal shift, was typically 4% from the measured one and at worst 19% (12 crystals), but it gave a stable ferromagnet (hcp Co) a large imaginary mode in two programs."}, "notes": ["The force constants are from frozen waves at 8 distinct wavevectors, on a superlattice that is at least 18 Å across.", "The electrons are smeared by 0.15 eV, which weakens any anomaly that comes from the Fermi surface.", "The sums over the modes are given whether or not the crystal survives to each temperature, and leave out anharmonicity, thermal expansion, the electrons' part and the spins' part.", "The sums also lack the part of the 4f electrons that are held in the core.", "The k-points can move a metal's low modes far: in our tests a denser mesh raised one by half in one metal, and made a large imaginary one real in another.", "An instability that the Fermi surface causes between the calculated wavevectors could be missed, as could a weak one to a uniform strain.", "The Debye temperature is that of a Debye spectrum with the same mean frequency, and can lie far from the usual one, which rests on the sound waves.", "The dispersion's lines are in the reciprocal axes of the conventional cell, and run from Γ up to the wave that doubles the primitive cell. A point with * is interpolated, which is least sure for the lowest branches, and can make a real mode imaginary.", "Wavevectors q are in the reciprocal axes of the conventional cell. After ≡ comes the shortest equivalent one.", "Our tests of these vibrations against measurement had no crystal with a partly filled 4f shell in the core.", "The remaining notes are on the crystal's structure and ground state.", "Dy is calculated as trivalent, with its 4f electrons held in the core, so their moment and levels are left out. Its PAW file is pslibrary's, regenerated with an added f projector that was set by agreement with VASP.", "r²SCAN can give a metal moments that are too large, or that the real one lacks, and can choose the wrong order."], "values": {"has_imaginary_modes": false, "highest_frequency_cm-1": 413, "optical_frequencies_at_gamma_cm-1": [111, 111, 114, 173, 179, 185, 185, 186, 189, 189, 194, 208, 208, 226, 226, 228, 231, 234, 234, 245, 245, 249, 263, 281, 296, 296, 302, 314, 331, 331, 337, 341, 346, 347, 394, 394], "frequencies_at_zone_boundary_cm-1": {"q = (1/2, 1/2, 0)": [85, 87, 100, 120, 129, 131, 145, 151, 180, 184, 187, 189, 193, 194, 203, 204, 214, 221, 225, 229, 236, 236, 240, 243, 245, 277, 294, 307, 308, 313, 318, 319, 320, 325, 328, 357, 362, 388, 389], "q = (1/2, 0, 1/2)": [89, 92, 96, 144, 145, 145, 161, 164, 167, 172, 191, 192, 193, 201, 205, 209, 217, 226, 229, 232, 234, 242, 247, 249, 254, 282, 284, 288, 292, 301, 312, 313, 313, 318, 327, 358, 377, 378, 387], "q = (0, 0, 1) ≡ (1, 0, 0)": [90, 90, 96, 104, 123, 123, 149, 182, 187, 187, 189, 192, 194, 196, 196, 207, 221, 228, 228, 235, 235, 235, 249, 249, 269, 280, 291, 291, 295, 304, 308, 310, 312, 340, 340, 351, 351, 372, 413]}, "dispersion_cm-1": {"(ζ, 0, 0)": {"ζ = 0": [0, 0, 0, 111, 111, 114, 173, 179, 185, 185, 186, 189, 189, 194, 208, 208, 226, 226, 228, 231, 234, 234, 245, 245, 249, 263, 281, 296, 296, 302, 314, 331, 331, 337, 341, 346, 347, 394, 394], "ζ = 1/2*": [66, 72, 94, 113, 116, 143, 144, 165, 177, 181, 187, 194, 195, 195, 200, 210, 212, 227, 230, 231, 235, 236, 239, 246, 252, 272, 293, 301, 306, 309, 310, 321, 322, 324, 338, 348, 366, 376, 402], "ζ = 1": [90, 90, 96, 104, 123, 123, 149, 182, 187, 187, 189, 192, 194, 196, 196, 207, 221, 228, 228, 235, 235, 235, 249, 249, 269, 280, 291, 291, 295, 304, 308, 310, 312, 340, 340, 351, 351, 372, 413]}, "(ζ, ζ, 0)": {"ζ = 0": [0, 0, 0, 111, 111, 114, 173, 179, 185, 185, 186, 189, 189, 194, 208, 208, 226, 226, 228, 231, 234, 234, 245, 245, 249, 263, 281, 296, 296, 302, 314, 331, 331, 337, 341, 346, 347, 394, 394], "ζ = 1/4*": [55, 59, 77, 114, 115, 122, 153, 170, 183, 183, 189, 189, 192, 195, 206, 208, 222, 227, 227, 228, 232, 234, 241, 243, 247, 271, 288, 304, 306, 307, 311, 319, 324, 333, 336, 352, 357, 391, 392], "ζ = 1/2": [85, 87, 100, 120, 129, 131, 145, 151, 180, 184, 187, 189, 193, 194, 203, 204, 214, 221, 225, 229, 236, 236, 240, 243, 245, 277, 294, 307, 308, 313, 318, 319, 320, 325, 328, 357, 362, 388, 389]}, "(0, 0, ζ)": {"ζ = 0": [0, 0, 0, 111, 111, 114, 173, 179, 185, 185, 186, 189, 189, 194, 208, 208, 226, 226, 228, 231, 234, 234, 245, 245, 249, 263, 281, 296, 296, 302, 314, 331, 331, 337, 341, 346, 347, 394, 394], "ζ = 1/2*": [88, 88, 94, 147, 147, 156, 160, 163, 173, 173, 190, 191, 198, 198, 207, 211, 211, 212, 230, 236, 236, 244, 244, 249, 252, 280, 289, 292, 295, 295, 298, 317, 324, 326, 326, 360, 376, 376, 385], "ζ = 1": [90, 90, 96, 104, 123, 123, 149, 182, 187, 187, 189, 192, 194, 196, 196, 207, 221, 228, 228, 235, 235, 235, 249, 249, 269, 280, 291, 291, 295, 304, 308, 310, 312, 340, 340, 351, 351, 372, 413]}}, "density_of_states": {"bin_width_cm-1": 25, "percent_of_modes": [0, 0, 1, 7, 3, 5, 8, 12, 12, 15, 3, 9, 12, 4, 5, 4, 1]}, "mean_frequency_cm-1": 236, "mean_frequency_by_element_cm-1": {"Dy": 99, "Cr": 219, "Al": 261}, "debye_temperature_of_the_mean_frequency_K": 452, "widest_gap_cm-1": 0, "zero_point_energy_meV_per_atom": 43.8, "vibrational_free_energy_meV_per_atom": {"50 K": 44, "100 K": 42, "200 K": 30, "298 K": 9, "600 K": -97, "1000 K": -297}, "vibrational_entropy_J_per_K_mol_atoms": {"50 K": 1.1, "100 K": 5.8, "200 K": 16.6, "298 K": 25.0, "600 K": 41.4, "1000 K": 53.9}, "isochoric_heat_capacity_J_per_K_mol_atoms": {"50 K": 3.1, "100 K": 11.1, "200 K": 19.5, "298 K": 22.2, "600 K": 24.2, "1000 K": 24.7}, "isochoric_specific_heat_at_298_K_J_per_g_K": 0.492, "mean_on_site_force_constant_N_per_m": {"Dy": 103, "Cr": 160, "Al": 117}, "rms_displacement_along_one_axis_at_298_K_Å": {"Dy": 0.074, "Cr": 0.066, "Al": 0.078}, "rms_displacement_along_one_axis_at_0_K_Å": {"Dy": 0.034, "Cr": 0.041, "Al": 0.052}, "rms_displacement_by_axis_at_298_K_Å": {"Dy": {"c": 0.075, "perpendicular to c": 0.074}, "Cr": {"c": 0.066, "perpendicular to c": 0.066}, "Al": {"c": 0.082, "perpendicular to c": 0.076}}}, "structure": {"cell": {"a": 9.006, "c": 5.187}, "sites": [["Dy", "2a", 0, 0, 0], ["Cr", "8f", 0.25, 0.25, 0.25], ["Al", "8i", 0.3485, 0, 0], ["Al", "8j", 0.2747, 0.5, 0]], "relaxed_in": "r²SCAN", "starting_structure": "a calculated one from the Materials Project"}, "ground_state": {"method": "r²SCAN", "program": "our DFT code", "energy_above_hull_meV_per_atom": 0, "magnetic_order_without_4f_moments": "antiferromagnetic"}, "notes_on_the_results": {"notes": ["The zone's boundary is listed only where a wave doubles the cell. The softest mode there has 78% of its kinetic energy on Dy and 12% on Al, and moves the atoms mostly along c. Dy moves furthest.", "The spectrum has no gap wider than 6 cm⁻¹.", "The forces are those of its calculated antiferromagnetic order at 0 K."]}, "run_times": {"this_property": ["Our DFT code, r²SCAN single point, 46 runs (spin-polarised): from 63 s (26 atoms, 192 k-points) to 28 min (52 atoms, 96 k-points) on 16 vCPUs (Intel Xeon), summing to 8.6 h.", "Our DFT code, r²SCAN single point, 17 runs (156 atoms, 32 k-points, spin-polarised): 16 to 33 min each on 32 vCPUs (Intel Xeon), summing to 5.7 h.", "phonopy, phonon spectrum and thermal properties from given force constants (13 atoms): 2 s on 4 vCPUs (AMD EPYC).", "phonopy, phonon density of states from given force constants (13 atoms): 1 s on 4 vCPUs (AMD EPYC).", "phonopy, phonon dispersion from given force constants (13 atoms): 1 s on 4 vCPUs (AMD EPYC).", "Together these used 320 vCPU-hours."]}}